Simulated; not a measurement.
{"formula": "La2Pd2In", "space_group": "P4/mbm", "property": "orbital make-up of the electronic states", "method": {"name": "r²SCAN, with Löwdin's projections of the states", "program": "our DFT code", "known_error": "In our tests on 61 crystals, our DFT code and VASP agreed within 0.05 eV on a centre and 1 point on a share nine times in ten, but another choice of orbitals often changes a share by 10 to 60% of itself, and typically moves a centre by 0.1 eV, or by 0.3 for an early metal's d and 0.7 for a metal's p."}, "notes": ["Our DFT code projects the states on free atoms' orbitals, made orthogonal by Löwdin's method, and our own script averages over energy, so counts and shares are approximate.", "A shell's centre is the mean energy of the middle 80% of its filled states, over all its element's atoms, and its marks are the means around their 10% and 90% points. Its count includes its share of the bonds, so a formally empty shell has one too.", "Energies are from the Fermi level, and states are counted down to −12 eV, or −17 for La 5d, In 5s and In 5p. A shell may have gaps between its marks, so its centre is a mean and needn't be a level. Weight in a distant band can pull a mark far out, and the centre too.", "Densities of states are of both spins, and are converged to about 5%, except beside narrow peaks and in dips. Those at the Fermi level are averaged over about 0.1 eV, so beside a steep edge they take in its tail.", "The rest of the states lies in shells that aren't named, such as most elements' outer s, or in no orbital, as between the atoms. Most metals' empty p shells aren't projected on, so their neighbours' counts and shares take in part of that weight.", "The d shell of La is wide enough to take in part of the neighbours' states, so its weight in the filled states and at the Fermi level can be too high.", "The f shell of La is empty in the free atom, so its count is mixed in from other states, and its weight in the filled states and at the Fermi level depends much on the projection.", "These states are calculated without spin–orbit coupling, which would split In 5p."], "caution": "The crystal's structure or ground state is in some doubt; see the notes after the results.", "structure": {"cell": {"a": 7.924, "c": 3.959}, "sites": [["La", "4g", 0.1768, 0.6768, 0], ["Pd", "4h", 0.3725, 0.8725, 0.5], ["In", "2b", 0, 0, 0.5]], "relaxed_in": "r²SCAN", "starting_structure": "a calculated one from the Materials Project"}, "values": {"filled_shells": {"La 5d": {"electrons_per_atom": 2.1, "centre_eV": -2.28, "lower_mark_eV": -4.7, "upper_mark_eV": -0.3}, "La 4f": {"electrons_per_atom": 0.2, "centre_eV": -2.03, "lower_mark_eV": -3.8, "upper_mark_eV": -0.2}, "Pd 4d": {"electrons_per_atom": 9.2, "centre_eV": -3.3, "lower_mark_eV": -4.1, "upper_mark_eV": -2.4}, "In 5s": {"electrons_per_atom": 1.2, "centre_eV": -5.39, "lower_mark_eV": -6.3, "upper_mark_eV": -2.0}, "In 5p": {"electrons_per_atom": 2.0, "centre_eV": -1.76, "lower_mark_eV": -3.7, "upper_mark_eV": -0.3}}, "states_at_the_fermi_level_per_eV_per_atom": 0.62, "mean_states_per_eV_per_atom_in_ranges_from_the_fermi_level": {"−1.5 to 0 eV": 0.55, "−0.3 to 0 eV": 0.64, "0 to 0.3 eV": 0.59, "0 to 1.5 eV": 0.68}, "shares_at_the_fermi_level_percent": {"La 5d": 46, "In 5p": 23, "Pd 4d": 8, "La 4f": 6, "In 5s": 1, "the rest": 15}, "states_at_the_fermi_level_per_eV_per_atom_of_its_element": {"La 5d": 0.72, "La 4f": 0.1, "Pd 4d": 0.12, "In 5s": 0.045, "In 5p": 0.71}}, "ground_state": {"method": "r²SCAN", "program": "our DFT code", "energy_above_hull_meV_per_atom": 0, "magnetic_order": "none"}, "notes_on_the_results": {"notes": ["Within 1.5 eV of the Fermi level the density of states, per eV and atom and averaged over about 0.1 eV, is highest (1.12) at the upper end of that range. Within 1.5 eV of the Fermi level it is lowest (0.37) at −0.65 eV.", "The remaining notes are on the crystal's structure and ground state.", "Learned potentials relaxed some other structures of this formula and put them higher, and DFT didn't calculate them, so one may still be lower."]}, "run_times": {"this_property": ["Our DFT code, r²SCAN single point with density of states (10 atoms, 225 k-points, 1,377-point k-mesh for the density of states): 20 s on 16 vCPUs (AMD EPYC)."]}}